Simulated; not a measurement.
{"formula": "Sr3V5O12", "space_group": "I4_1/acd", "property": "magnetocrystalline anisotropy and orbital moments", "method": {"name": "r²SCAN with spin–orbit coupling, by second variation with a local stand-in for r²SCAN's exchange–correlation kernel in the spins' response", "program": "dft", "known_error": "On insulators with first-row d³ or high-spin d⁵ ions in our tests, it missed the measured anisotropy by up to 0.35 meV per magnetic atom."}, "notes": ["The finest k-mesh has 360 points, with 531 empty bands and a smearing of 0.1 eV.", "An element's sites are numbered as they come in the structure.", "The remaining notes are on the crystal's structure and ground state.", "In our tests on oxides, the gap in r²SCAN with a U missed measured ones by 0.5 eV on average, and was about as often too wide as too narrow.", "r²SCAN+U can choose the wrong magnetic order, or give one to a crystal that really has none.", "With a U, an order of the d orbitals can distort a crystal far more than it really does."], "caution": "Some of these results are doubtful; see the notes after them.", "values": {"anisotropy_constant_MJ_per_m3": null}, "structure": {"origin_choice": 2, "cell": {"a": 12.717, "c": 12.748}, "sites": [["Sr", "8b", 0, 0.25, 0.125], ["Sr", "16e", 0.1243, 0, 0.25], ["V", "8a", 0, 0.25, 0.375], ["V", "16c", 0, 0, 0], ["V", "16e", 0.3753, 0, 0.25], ["O", "32g", 0.0367, 0.0473, 0.6522], ["O", "32g", 0.0458, 0.1498, 0.9636], ["O", "32g", 0.148, 0.0356, 0.4581]], "relaxed_in": "r²SCAN+U (U = 1 eV on V)", "starting_structure": "a calculated one from the Alexandria database"}, "ground_state": {"method": "r²SCAN+U", "program": "dft", "energy_above_hull_meV_per_atom": 32, "magnetic_order": "ferromagnetic"}, "notes_on_the_results": {"notes": ["None of the figures below is given as a value, since r²SCAN loses the gap that the crystal has in its ground state.", "Spin–orbit coupling is added to the collinear state by second variation. In r²SCAN the spin moments within atomic spheres are V2 1.69, V1 0.72, V3 0.69, O3 −0.03 μB. This calculation leaves out the U, so its moments and gap differ from the ground state's. The net spin moment gives μ₀M = 0.32 T.", "The spins come out lying in the plane at right angles to c. Along c they cost 0.0088 meV per magnetic atom more, so K = −0.0273 MJ/m³, to within about 0.0025 from the k-points and their smearing.", "Orbital moments within atomic spheres, in second variation, with the spins along c and then along a, and positive where parallel to the atom's spin: V2 −0.030 and −0.033; V1 −0.023 and −0.013; V3 −0.012 and −0.018 μB.", "The remaining notes are on the crystal's structure and ground state.", "The crystal's structure is within 0.1 Å of space group Ia-3d.", "The crystal's relaxation began in space group Ia-3d with 80 atoms in the primitive cell, and didn't keep that symmetry."]}, "run_times": {"this_property": ["r²SCAN single point with force-theorem magnetic anisotropy, 3 runs (80 atoms, spin-polarised): from 6.8 min (3×3×3 k-mesh) to 83 min (45 k-points, 360-point k-mesh for the non-self-consistent bands) on 16 vCPUs, summing to 1.8 h.", "pymatgen, Ewald sums of magnetic dipoles: 2 s on 4 vCPUs (Intel Xeon).", "Together these used 28 vCPU-hours."]}}